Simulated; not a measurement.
{"formula": "Sm3MgAlS7", "space_group": "P6_3", "property": "refractive index and optical absorption", "method": {"name": "r²SCAN by independent particles, moved to HSE06's gap, without excitons, local fields, phonons or spin–orbit coupling", "program": "our DFT code", "known_error": "We have no test with 4f electrons held in the core, and in our tests on 54 other crystals with direct gaps over 1.2 eV, it missed the refractive index measured below the gap by 3% on average."}, "notes": ["The 4f electrons of Sm are held in the core, so every transition from or to them is missing, and the real crystal can absorb light below these onsets.", "The onsets share the error of HSE06's gap. In our tests on six semiconductors with 4f electrons in the core, HSE06's gap was narrower than the measured one, mostly an edge of absorption, by 0.35 eV on average and by up to 0.6.", "The remaining notes are on the crystal's structure and ground state.", "Sm is calculated as trivalent, with its 4f electrons held in the core, so their moment and levels are left out. Its PAW file is pslibrary's, regenerated with an added f projector that was set by agreement with VASP.", "Sm's empty 4f level may really lie below the conduction band, and narrow the gap.", "The gap in r²SCAN is usually too narrow, unless a real 4f level lies inside it."], "values": {"refractive_index_at_long_wavelengths": 2.44, "electronic_permittivity": 5.96, "refractive_index_at_589_nm": 2.56, "refractive_index_at_589_nm_by_polarisation": {"across c": 2.56, "along c": 2.55}, "birefringence_at_long_wavelengths": 0.013, "birefringence_at_589_nm": 0.013, "abbe_number": 16, "onset_of_direct_absorption_at_1_per_μm_eV": 3.85, "onset_above_band_gap_eV": 0.39, "onset_of_direct_absorption_at_10_per_μm_eV": 4.05, "direct_absorption_at_589_nm_per_μm": 0, "efficiency_of_an_ideal_solar_cell_0.5_μm_thick_by_direct_absorption_percent": 0.2}, "structure": {"cell": {"a": 9.863, "c": 6.184}, "sites": [["Sm", "6c", 0.1512, 0.3794, 0], ["Mg", "2a", 0, 0, 0.3191], ["Al", "2b", "1/3", "2/3", 0.4223], ["S", "2b", "1/3", "2/3", 0.7833], ["S", "6c", 0.0956, 0.5739, 0.2715], ["S", "6c", 0.1003, 0.24, 0.5791]], "relaxed_in": "r²SCAN", "starting_structure": "a guess, made by putting other elements into another crystal's structure, and relaxing or resizing it with learned potentials"}, "ground_state": {"method": "r²SCAN", "program": "our DFT code", "energy_above_hull_meV_per_atom": 2, "magnetic_order_without_4f_moments": "none"}, "notes_on_the_results": {"notes": ["Every transition is moved up by 0.59 eV, which makes the least direct gap 3.77 eV, as in HSE06. The band gap in HSE06 is 3.46 eV, and without phonons nothing is absorbed between the two.", "The transition across r²SCAN's least direct gap, at Γ, is weak: its Kane energy 2|p|²/m is 0.20 eV, as a mean over polarisations (0.00 across c and 0.60 along c). Several states lie at each end, and the Kane energy is summed over those at one end. The first transition at that point whose mean Kane energy is 1 eV or more lies 0.86 eV higher.", "Some polarisation reaches 1 per μm at 3.78 eV, and at 3.88 eV all of them do, a spread of 0.10 eV. By axis, it is first reached at 3.88 eV across c and 3.78 eV along c.", "Up to 11 eV, the mean ε₂, smoothed by 0.1 eV, has a peak of 10 at 6.3 eV."]}, "run_times": {"this_property": ["Our DFT code, HSE06 single point with band energies (24 atoms, 36 k-points, bands at 4 k-points): 8.2 min on 16 vCPUs (Intel Xeon).", "Our DFT code, r²SCAN single point with independent-particle optics (24 atoms, 45 k-points, 216 bands, k·p interpolation between the k-points): 4.3 min on 4 vCPUs (Intel Xeon).", "Our DFT code, r²SCAN single point with independent-particle optics (24 atoms, 45 k-points, 1 k-point for the optics, 75 empty bands): 63 s on 4 vCPUs (Intel Xeon).", "Together these used 2.5 vCPU-hours."]}}